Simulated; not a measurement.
{"formula": "Ag3UBr2Cl6", "space_group": "C2/m", "property": "magnetic ordering temperature, exchange couplings and magnons", "method": {"name": "r²SCAN+U (U = 1 eV on uranium) fit to collinear orders' energies, with a classical Monte Carlo", "program": "The DFT code and UppASD 6.0.2", "known_error": "Our tests had too few crystals with such spins to give its error."}, "notes": ["These values belong to the calculated collinear order, which may well not be the real one, and another order would have others.", "The couplings are from the energies of collinear orders, with the relaxed crystal held. 10 runs were made, in cells of up to 24 atoms. The k-meshes have 30 to 36 points.", "The Curie–Weiss temperature is much rougher than an ordering temperature, and can have the wrong sign where couplings compete.", "With the same couplings, quantum spins S would have mean-field and Curie–Weiss temperatures (S + 1)/S times as large as these classical ones.", "With a U the couplings and magnons may still be too strong. Classical spins order too low, which can hide that in the temperature.", "The remaining notes are on the crystal's structure and ground state.", "The ground state's moments on uranium are the spins alone, without the orbital moments that spin–orbit coupling brings. The real moments on uranium, and their order, may be quite different, or they may vanish.", "In our tests on UO₂, CeO₂ and CeF₃, the gap in r²SCAN+U was about 1 to 3 eV too narrow (against the measured gaps in Chen and Kaltsoyannis, J. Phys. Chem. C 126, 11426, 2022; Lukens et al., Chemical Science, 2023; and Itoh et al., Journal of Luminescence, 2009).", "With spin–orbit coupling a gap in r²SCAN+U is usually too narrow, so it needn't be nearer the real one than the gap without.", "r²SCAN+U can choose the wrong magnetic order, or give one to a crystal that really has none."], "caution": "Some of these results are doubtful; see the notes after them.", "values": {"curie_temperature_K": null}, "structure": {"cell": {"a": 14.445, "b": 7.806, "c": 6.236, "beta": 100.93}, "sites": [["Ag", "2a", 0, 0, 0], ["Ag", "4f", 0.25, 0.25, 0.5], ["U", "2d", 0, 0.5, 0.5], ["Br", "4i", 0.1683, 0, 0.2464], ["Cl", "4i", 0.3746, 0, 0.7398], ["Cl", "8j", 0.0872, 0.2662, 0.7411]], "relaxed_in": "r²SCAN+U (U = 1 eV on uranium)", "starting_structure": "a calculated one from the Alexandria database"}, "ground_state": {"method": "r²SCAN+U", "program": "dft", "energy_above_hull_meV_per_atom": 34, "magnetic_order": "ferromagnetic", "kind_of_order_is_decided_in_this_method": false}, "notes_on_the_results": {"notes": ["The fit is too poor for any of the figures below to be given as a value. Such a misfit comes from couplings of more than two spins, from orbitals that are filled differently in different orders, or from longer couplings than could be fitted.", "They are fitted to E = −Σ J e·e over pairs of unit vectors, so a positive J favours parallel spins. There are 3 couplings, out to 8.2 Å, which take in those of longer bonds. Of the couplings, 2 are too small to tell from none, and taken as none. The fit misses the energies by 0.04 meV per spin, where those energies span 0.12 meV per spin. The spins are U 1.0 μB, by the orders' net moments. Spin–orbit coupling is left out, and the functional describes the f moments of U badly, so what follows may be far from the truth.", "The chief couplings in meV, each with the first atom's number of such neighbours: U–U +0.03 (2 at 7.81 Å).", "All of one atom's couplings add up to: U +0.05 meV.", "In the model this order is stable against every small turn, so no spiral, canting or other order lies lower.", "In a classical Monte Carlo (UppASD) it orders at 0.01 K, against 0.20 K in mean field. Its couplings of over a twentieth of the strongest join the spins only into chains. The Monte Carlo's figure then rests on what little holds the order together, and on the shape of the sample that was simulated, so it isn't given as a value. Whether and where the real crystal orders would also depend on quantum fluctuations and on the anisotropy, which is left out. The Curie–Weiss temperature is +0.20 K for these classical spins.", "Magnons, by UppASD's linear spin-wave theory without anisotropy: their band is 0.21 meV wide, and some spins twist almost freely, at least in one direction, so no stiffness is given for the long waves.", "The remaining notes are on the crystal's structure and ground state.", "The magnetic order is undecided, since the lowest states are too close to rank with confidence."]}, "run_times": {"this_property": ["r²SCAN+U single point, 10 runs (24 atoms, spin-polarised): from 22 s (30 k-points) to 2.4 min (36 k-points) on 16 vCPUs, summing to 13 min.", "UppASD, classical Heisenberg Monte Carlo temperature scan with the model's ground state and spin waves (1 spin and 1 coupling per cell, supercells of some thousands of spins): 35 s on 16 vCPUs (AMD EPYC).", "Together these used 3.7 vCPU-hours."]}}